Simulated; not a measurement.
{"series": "The ions of AlMe(NH2)ₙ, in the gas", "what_changes": "the number of NH2 ligands, n", "about": "These values are gathered from the members' own records, and the series may have further members that aren't given here. A pair of members is compared in the methods that have both. The methods disagree on it if two put it in opposite orders, each by more than any stated margin, and it's otherwise too close to tell if one is within that margin. Signs are counted likewise. A percentage is null where the mean size is within the margin. Agreement between methods doesn't show that they're right.", "quantities": [{"quantity": "the vertical ionisation energy, in eV", "methods_and_checks": ["Single points in PySCF, in a triple-zeta basis with diffuse functions (quadruple zeta for CCSD(T)), on ωB97X-D3(BJ) structures, with a shared spin–orbit shift and, unless the value is vertical, zero-point energy. A member may never have been made. The check that follows covers only the members that are marked as within it. On 58 measured vertical ionisation energies of main-group molecules (all closed-shell, and mostly halides, hydrides and organics), ωB97M-V is off by a mean of 0.14 eV (1.3%), which passes the limit of 3% that was set beforehand, as do its trends."], "members": [{"member": "AlMe", "note": "It's within the check.", "ωB97M-V": 7.77, "PBE0-D3(BJ)": 7.68, "r²SCAN-D4": 7.59, "B2GP-PLYP-D3(BJ)": 7.71, "CCSD(T)": 7.88}, {"member": "AlMe(NH2)", "ωB97M-V": 7.14, "PBE0-D3(BJ)": 7.37, "r²SCAN-D4": 7.4, "B2GP-PLYP-D3(BJ)": 7.27, "CCSD(T)": 7.3}, {"member": "AlMe(NH2)2", "note": "It's within the check.", "ωB97M-V": 9.24, "PBE0-D3(BJ)": 8.86, "r²SCAN-D4": 8.66, "B2GP-PLYP-D3(BJ)": 9.17, "CCSD(T)": 9.37}], "agreement": {"margin": 0.05, "all methods": {"on_each_member's_sign": {"agree": 3, "disagree": 0}, "on_each_pair's_order": {"agree": 3, "disagree": 0}}, "PBE0-D3(BJ) against ωB97M-V": {"on_each_member's_sign": {"agree": 3, "disagree": 0}, "on_each_pair's_order": {"agree": 3, "disagree": 0}, "mean_difference": -0.08, "mean_absolute_difference_as_percent_of_the_mean_size": 2.9, "mean_absolute_difference_in_changes_between_members_as_percent_of_their_mean_size": 29.0}, "r²SCAN-D4 against ωB97M-V": {"on_each_member's_sign": {"agree": 3, "disagree": 0}, "on_each_pair's_order": {"agree": 3, "disagree": 0}, "mean_difference": -0.167, "mean_absolute_difference_as_percent_of_the_mean_size": 4.2, "mean_absolute_difference_in_changes_between_members_as_percent_of_their_mean_size": 40.0}, "B2GP-PLYP-D3(BJ) against ωB97M-V": {"on_each_member's_sign": {"agree": 3, "disagree": 0}, "on_each_pair's_order": {"agree": 3, "disagree": 0}, "mean_difference": 0.0, "mean_absolute_difference_as_percent_of_the_mean_size": 1.1, "mean_absolute_difference_in_changes_between_members_as_percent_of_their_mean_size": 9.5}, "CCSD(T) against ωB97M-V": {"on_each_member's_sign": {"agree": 3, "disagree": 0}, "on_each_pair's_order": {"agree": 3, "disagree": 0}, "mean_difference": 0.133, "mean_absolute_difference_as_percent_of_the_mean_size": 1.7, "mean_absolute_difference_in_changes_between_members_as_percent_of_their_mean_size": 2.4}}}, {"quantity": "the adiabatic ionisation energy, in eV", "methods_and_checks": ["Single points in PySCF, in a triple-zeta basis with diffuse functions (quadruple zeta for CCSD(T)), on ωB97X-D3(BJ) structures, with a shared spin–orbit shift and, unless the value is vertical, zero-point energy. A member may never have been made. Each ion has the lowest form that any start reached. Other isomers weren't searched for, and may lie lower. The check that follows covers only the members that are marked as within it. On 34 measured adiabatic ionisation energies of main-group molecules (mostly small hydrides, halides and alkyls, and none of Ga, In, Sn or Zn), ωB97M-V is off by a mean of 0.16 eV (1.6%), which passes the limit of 3% that was set beforehand, as do its trends."], "members": [{"member": "AlMe", "note": "It's within the check.", "ωB97M-V": 7.74, "PBE0-D3(BJ)": 7.65, "r²SCAN-D4": 7.56, "B2GP-PLYP-D3(BJ)": 7.67, "CCSD(T)": 7.85}, {"member": "AlMe(NH2)", "ωB97M-V": 6.24, "PBE0-D3(BJ)": 6.46, "r²SCAN-D4": 6.53, "B2GP-PLYP-D3(BJ)": 6.36, "CCSD(T)": 6.42}, {"member": "AlMe(NH2)2", "ωB97M-V": 8.95, "PBE0-D3(BJ)": 8.72, "r²SCAN-D4": 8.57, "B2GP-PLYP-D3(BJ)": 8.94, "CCSD(T)": 9.02}], "agreement": {"margin": 0.05, "all methods": {"on_each_member's_sign": {"agree": 3, "disagree": 0}, "on_each_pair's_order": {"agree": 3, "disagree": 0}}, "PBE0-D3(BJ) against ωB97M-V": {"on_each_member's_sign": {"agree": 3, "disagree": 0}, "on_each_pair's_order": {"agree": 3, "disagree": 0}, "mean_difference": -0.0333, "mean_absolute_difference_as_percent_of_the_mean_size": 2.4, "mean_absolute_difference_in_changes_between_members_as_percent_of_their_mean_size": 16.6}, "r²SCAN-D4 against ωB97M-V": {"on_each_member's_sign": {"agree": 3, "disagree": 0}, "on_each_pair's_order": {"agree": 3, "disagree": 0}, "mean_difference": -0.09, "mean_absolute_difference_as_percent_of_the_mean_size": 3.7, "mean_absolute_difference_in_changes_between_members_as_percent_of_their_mean_size": 24.7}, "B2GP-PLYP-D3(BJ) against ωB97M-V": {"on_each_member's_sign": {"agree": 3, "disagree": 0}, "on_each_pair's_order": {"agree": 3, "disagree": 0}, "mean_difference": 0.0133, "mean_absolute_difference_as_percent_of_the_mean_size": 0.9, "mean_absolute_difference_in_changes_between_members_as_percent_of_their_mean_size": 7.0}, "CCSD(T) against ωB97M-V": {"on_each_member's_sign": {"agree": 3, "disagree": 0}, "on_each_pair's_order": {"agree": 3, "disagree": 0}, "mean_difference": 0.12, "mean_absolute_difference_as_percent_of_the_mean_size": 1.6, "mean_absolute_difference_in_changes_between_members_as_percent_of_their_mean_size": 4.1}}}, {"quantity": "the peak of the total cross section for ionisation by electrons, in Å²", "methods_and_checks": ["The binary-encounter-Bethe (BEB) model, on PySCF's Hartree–Fock orbitals with its threshold moved to DFT's ionisation energy, or on G₀W₀'s levels from ωB97X-D3(BJ). Both have core potentials beyond Ne. On 13 measured peak cross sections of main-group molecules (etchants, CO2 and halides of Si, Ga, Ge and Sn), BEB on Hartree–Fock's levels is off by a mean of 1.54 Å² (20.6%), and it misses the limits that were set beforehand (20% in values, 50% in their differences, and 85% of those with the right sign). On those 13, BEB on G₀W₀'s levels is off by 22.7%, and misses the limits too. On 7 more (alcohols, oxides of nitrogen and C2H2), which are too few to judge, the two are off by 12.5% and 20.6%, or 16.1% and 19.5% with a rough value for SiMe4."], "members": [{"member": "AlMe", "BEB on Hartree–Fock's levels": 7.22, "BEB on G₀W₀'s levels": 7.46}, {"member": "AlMe(NH2)", "BEB on Hartree–Fock's levels": 9.08, "BEB on G₀W₀'s levels": 9.74}, {"member": "AlMe(NH2)2", "BEB on Hartree–Fock's levels": 11.1, "BEB on G₀W₀'s levels": 12.0}], "agreement": {"BEB on G₀W₀'s levels against BEB on Hartree–Fock's levels": {"on_each_member's_sign": {"agree": 3, "disagree": 0}, "on_each_pair's_order": {"agree": 3, "disagree": 0}, "mean_difference": 0.6, "mean_absolute_difference_as_percent_of_the_mean_size": 6.6, "mean_absolute_difference_in_changes_between_members_as_percent_of_their_mean_size": 17.0}}}, {"quantity": "the mean static electronic polarisability, in Å³", "methods_and_checks": ["ωB97M-V without its VV10 term, in PySCF, with all electrons in x2c-TZVPPall and diffuse functions. The polarisability is the electronic part alone, from the dipole in small static fields. The check that follows covers only the members that are marked as within it. On 16 measured polarisabilities (of hydrides, halides, three metallocenes and OsO4), ωB97M-V is off by a mean of 0.31 Å³ (3.6%), which passes the limit of 6% that was set beforehand, as do its trends."], "members": [{"member": "AlMe", "ωB97M-V": 9.04}, {"member": "AlMe(NH2)", "ωB97M-V": 9.5}, {"member": "AlMe(NH2)2", "ωB97M-V": 8.5}]}]}